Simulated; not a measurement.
{"formula": "Ba2In2O5", "space_group": "I-42m", "property": "second-order optical susceptibility", "method": {"name": "r²SCAN perturbation theory to third order, for the electrons at low frequency with the ions held", "program": "The DFT code, with our own scripts for the figures over directions", "known_error": "In our tests on 17 crystals with gaps over 1.5 eV in r²SCAN, a main entry was typically 15% from the one measured with infrared light and at worst 3 times it, in NaNO₂, and small entries were far rougher."}, "notes": ["The response has local fields but no excitons, and keeps r²SCAN's own gap, which is about 2.0 eV on its k-mesh, though a mesh can miss the band edges.", "d is half of χ⁽²⁾, in Voigt's notation with x, y and z along a, b and c. Symmetry, and Kleinman's at low frequency, gives the entries that aren't listed, and all change sign in the inverted crystal.", "A powder's d is Kurtz and Perry's root mean square over orientations, which ignores phase matching. The largest d is a size, without its sign.", "Miller's ratio is the powder's d over the cube of the mean linear susceptibility.", "The remaining notes are on the crystal's structure and ground state.", "The gap of an oxide of Zn, Cd, In or tetravalent Sn in r²SCAN is often half the real one."], "caution": "The crystal's structure or ground state is in some doubt; see the notes after the results.", "structure": {"cell": {"a": 5.813, "c": 9.261}, "sites": [["Ba", "4c", 0, 0.5, 0], ["In", "4e", 0, 0, 0.2228], ["O", "2a", 0, 0, 0], ["O", "8i", 0.2252, 0.2252, 0.3172]], "relaxed_in": "r²SCAN", "starting_structure": "a calculated one from the Alexandria database"}, "values": {"powder_d_pm_per_V": 7.57, "largest_d_with_pump_and_harmonic_polarised_alike_pm_per_V": 10.3, "light_polarised_for_that_d": "at θ = 55° from z and φ = 45° from x", "d_pm_per_V": {"d14": 8.96}, "refractive_indices_for_light_polarised": {"across c": 2.046, "along c": 2.013}, "miller_ratio_pm_per_V": 0.245}, "ground_state": {"method": "r²SCAN", "program": "dft", "energy_above_hull_meV_per_atom": 71, "magnetic_order": "none"}, "notes_on_the_results": {"notes": ["The remaining notes are on the crystal's structure and ground state.", "Another structure of this formula, one from the Materials Project in space group Ima2, lies 70 meV per atom below the crystal."]}, "run_times": {"this_property": ["r²SCAN DFPT Raman tensors and χ⁽²⁾ with their ground state (9 atoms, 4×4×4 k-mesh, further k-points of its own for the field's response): 64 s on 16 vCPUs (Intel Xeon)."]}}